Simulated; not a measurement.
{"formula": "K6BaBr8", "space_group": "Fm-3m", "property": "effective masses", "method": {"name": "r²SCAN+rVV10 without spin–orbit coupling or phonons, as the bare bands' conductivity masses, averaged over each edge's carriers at 300 K", "program": "The DFT code and BoltzTraP2 26.3.1", "known_error": "We have no test on bands as narrow as its holes', whose masses depend strongly on the functional, and whose real carriers often hop as small polarons, while in our tests the electrons' masses of 12 semiconductors were 8% off HSE06's."}, "notes": ["The distance to the next band is the least at one k-point, among the states within 0.1 eV of the edge.", "Spin–orbit coupling splits a degenerate valence top, and in our tests on nine cubic crystals made the holes' density-of-states mass 1.8 times lighter.", "The remaining notes are on the crystal's structure and ground state.", "The gap of a halide in r²SCAN+rVV10 is typically 25 to 35% too narrow, by our tests."], "values": {"electron_mass_mₑ": 0.4, "electron_density_of_states_mass_mₑ": 0.39, "effective_density_of_conduction_states_at_300_K_per_cm3": 6.1e+18, "conduction_bottom_at": "Γ", "distance_to_the_next_conduction_band_eV": 0.58, "hole_mass_mₑ": 6.7, "hole_density_of_states_mass_mₑ": 11, "effective_density_of_valence_states_at_300_K_per_cm3": 9.2e+20, "valence_top_at": "Γ", "distance_to_the_next_valence_band_eV": 0.0}, "structure": {"cell": {"a": 13.147}, "sites": [["K", "24d", 0, 0.25, 0.25], ["Ba", "4a", 0, 0, 0], ["Br", "8c", 0.25, 0.25, 0.25], ["Br", "24e", 0.2422, 0, 0]], "relaxed_in": "r²SCAN+rVV10", "starting_structure": "a calculated one from the Alexandria database"}, "ground_state": {"method": "r²SCAN+rVV10", "program": "dft", "energy_above_hull_meV_per_atom": 39, "magnetic_order": "none"}, "notes_on_the_results": {"notes": ["Three bands meet at the valence top, to within 5 meV."]}, "run_times": {"this_property": ["r²SCAN+rVV10 single point with band energies, 2 runs (15 atoms, 16 k-points): 5 s (bands at 2 k-points) and 6 s (bands at 10 k-points) on 4 vCPUs (AMD EPYC).", "r²SCAN+rVV10 single point with band energies, 4 runs (15 atoms, 16 k-points): from 4 s (bands at 24 k-points) to 59 s (bands at 320 k-points) on 16 vCPUs, summing to 83 s.", "BoltzTraP2, band interpolation and Boltzmann transport (15 atoms, 16 bands, 73 irreducible k-points): 7 s on 4 vCPUs (Intel Xeon).", "Together these used 23 vCPU-minutes."]}}